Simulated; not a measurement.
{"material": "amorphous Ge₂₃Ga₅Se₇₂", "family": "infrared chalcogenide glasses", "design": {"base": "Se", "second": "Ga", "second_percent": 5, "third": "Ge", "third_percent": 23, "fourth": null, "fourth_percent": 0}, "nominal_atomic_percent": {"Ga": 5.0, "Ge": 23.0, "Se": 72.0}, "method": "One cell of this glass, which learned potentials quenched from the melt and DFT then relaxed. One cell's values scatter about the glass's. The melts were cooled under a load, which was chosen to bring six trial glasses near their measured densities. So fast a quench leaves more disorder than a real glass has, and the composition may really crystallise or unmix. VASP then calculated the cells in r²SCAN+rVV10 at one k-point, without spin. A cell counts as relaxed if no force is over 0.15 eV/Å. A learned potential proposes how the ions follow a strain or a field, and directions in which it slides are pinned. That can leave one cell's modulus a fifth too high. The moduli are Voigt's averages, an upper bound. Neighbours are counted within 0.4 Å of the sum of their covalent radii but not across four-membered rings, and their means are over the atoms. The mean bond length averages each kind of bond's median. The formation energy is from the elements' crystals and molecules, whose runs had their own cutoff and k-meshes, with no correction. The electrons' responses are plain r²SCAN's. The spectrum is of independent electrons on a finer mesh, with the empty bands raised by HSE06's shift. Tauc's line is fitted where α is 100,000 to 400,000 per cm. The index is at 1550 nm, from that spectrum alone. The index leaves out the defects' absorption, below the Tauc gap or under 0.25 eV in r²SCAN. A nearly gapless cell's index can be a fifth from the others'.", "check_against_measurements": {"summary": "Against measurements on chalcogenide films and glasses, this method's mean error, and its root-mean-square error in a change, were: density 3% low and 4% (32 cases, and 1 with no value); Young's modulus 14% low and 20% (32 cases); index 7% high and 11% (18 cases); dielectric constant κ 4% high and 24% (8 cases, and 2 with no value); Tauc gap 22% low and 29% (27 cases). Over amorphous materials of all sorts, they were 1% high and 2% for 50 bond lengths, and 1% high and 13% for 53 coordination numbers. Between like materials the Tauc gap did no better than predicting no change. There were too few cases to judge dielectric constant κ. No formation energy or thermal conductivity was compared.", "properties": {"density": {"bar": "met", "least_change_taken_as_resolved": "10%"}, "Young's modulus": {"bar": "missed, with an error in a change of 20%, against a bar of 13% and 44% for predicting no change", "least_change_taken_as_resolved": "22%"}, "refractive index": {"bar": "missed, with an error in a change of 11%, against a bar of 3.5% and 22% for predicting no change", "least_change_taken_as_resolved": "13%"}, "mean bond length": {"bar": "missed, with an error in a change of 2.7% among films, against a bar of 2% and 22% for predicting no change", "least_change_taken_as_resolved": "4%"}, "mean coordination number": {"bar": "missed, with an error in a change of 13% (15% among films), against a bar of 10% and 69% for predicting no change", "least_change_taken_as_resolved": "17%"}}, "failed": {"Tauc gap, between like materials": "an error in a change of 29%, against a bar of 9% and 24% for predicting no change"}}, "atoms_in_the_cell": {"Ga": 6, "Ge": 23, "Se": 73}, "density_g_per_cm3": 4.13, "youngs_modulus_gpa": 15.151, "mean_coordination": 2.608, "mean_bond_length_angstrom": 2.383, "formation_energy_ev_per_atom": -0.202, "bulk_modulus_gpa": 11.322, "shear_modulus_gpa": 5.932, "failures": [], "structure_from_the_learned_potential": {"cubic_cell_side_angstrom": 14.634, "positions_angstrom": {"Ga": [[3.753, 12.649, 1.58], [9.175, 7.099, 7.518], [11.982, 8.95, 3.099], [3.097, 5.278, 0.449], [9.612, 4.729, 4.338], [1.015, 12.62, 7.546]], "Ge": [[7.364, 7.643, 14.048], [11.439, 4.129, 7.058], [13.83, 7.479, 10.97], [4.768, 2.982, 13.957], [12.425, 10.116, 14.365], [8.456, 10.046, 9.06], [1.832, 6.774, 3.489], [13.244, 13.735, 8.979], [13.437, 2.076, 12.582], [12.833, 4.77, 10.195], [6.357, 7.288, 8.086], [9.262, 6.981, 1.773], [11.668, 12.65, 2.386], [6.367, 1.49, 11.238], [13.135, 1.484, 1.347], [4.614, 14.445, 4.501], [12.705, 2.137, 5.002], [4.349, 7.997, 12.807], [8.118, 13.526, 9.344], [3.003, 11.39, 4.772], [3.798, 5.868, 5.69], [6.336, 2.875, 5.263], [5.419, 0.924, 8.027]], "Se": [[4.779, 3.871, 1.461], [4.068, 3.509, 5.649], [11.739, 0.468, 7.692], [6.911, 6.765, 1.56], [13.316, 9.797, 10.803], [2.344, 9.533, 6.151], [12.482, 11.153, 3.956], [10.864, 6.199, 5.971], [7.435, 8.153, 6.165], [6.156, 6.534, 12.357], [6.132, 13.103, 1.197], [6.429, 1.123, 3.66], [8.074, 11.075, 6.933], [2.725, 7.907, 11.07], [8.578, 0.94, 10.464], [10.836, 11.787, 0.345], [12.778, 8.176, 0.959], [7.266, 4.93, 4.586], [5.774, 13.404, 9.02], [13.67, 14.361, 12.525], [11.476, 9.581, 12.225], [1.693, 10.664, 13.92], [14.395, 3.064, 10.669], [7.399, 1.913, 7.167], [4.078, 6.743, 7.89], [5.048, 10.279, 12.721], [13.967, 6.362, 8.85], [3.542, 7.66, 0.321], [5.184, 14.261, 12.143], [9.296, 13.072, 7.324], [4.489, 0.597, 14.2], [11.317, 2.962, 13.253], [6.907, 3.077, 12.878], [13.672, 3.563, 6.649], [8.741, 11.71, 10.742], [13.424, 7.788, 4.654], [5.211, 12.246, 5.188], [10.295, 2.627, 5.506], [2.606, 12.813, 14.052], [4.2, 7.118, 3.71], [1.059, 5.395, 1.749], [1.428, 5.809, 5.631], [10.984, 1.359, 0.281], [1.33, 13.002, 5.209], [7.426, 11.329, 2.023], [2.98, 4.138, 12.933], [9.726, 7.499, 14.12], [12.732, 14.498, 5.62], [0.19, 2.299, 14.514], [7.13, 10.013, 13.766], [10.78, 3.918, 9.285], [1.003, 6.981, 12.408], [10.331, 8.642, 8.922], [9.625, 8.667, 3.359], [8.424, 12.393, 3.854], [6.415, 9.022, 9.729], [13.641, 14.058, 2.378], [12.181, 6.124, 12.02], [4.817, 2.482, 9.712], [14.217, 11.637, 14.347], [0.628, 8.854, 3.599], [3.582, 0.606, 6.552], [7.795, 5.527, 8.68], [2.725, 11.893, 9.044], [3.65, 9.962, 8.06], [0.737, 0.021, 8.9], [13.501, 3.119, 3.055], [10.512, 5.017, 2.191], [12.029, 13.621, 11.049], [13.432, 11.695, 7.841], [3.016, 14.615, 2.774], [9.824, 14.061, 2.986], [3.116, 10.567, 2.573]]}}, "structure_relaxed_by_dft": {"cubic_cell_side_angstrom": 14.671, "positions_angstrom": {"Ga": [[3.881, 12.494, 1.567], [8.966, 7.071, 7.551], [11.987, 9.052, 3.135], [3.119, 5.306, 0.342], [9.507, 4.769, 4.319], [1.292, 12.935, 7.456]], "Ge": [[7.424, 7.806, 14.084], [11.315, 4.248, 7.062], [13.928, 7.55, 10.961], [4.812, 3.01, 13.988], [12.443, 10.202, 14.402], [8.366, 9.973, 9.201], [1.816, 6.691, 3.401], [13.429, 13.877, 8.723], [13.362, 1.992, 12.505], [12.818, 4.836, 10.204], [6.136, 7.275, 8.045], [9.26, 7.081, 1.795], [11.633, 12.75, 2.391], [6.58, 1.416, 11.441], [13.094, 1.565, 1.29], [4.769, 14.28, 4.886], [12.684, 2.319, 4.912], [4.402, 8.127, 12.822], [8.329, 13.456, 9.556], [3.253, 11.099, 4.701], [3.732, 5.756, 5.669], [6.298, 2.794, 5.33], [5.678, 0.87, 8.215]], "Se": [[4.732, 3.898, 1.464], [4.058, 3.415, 5.855], [11.848, 0.557, 7.58], [6.896, 6.91, 1.533], [13.431, 9.889, 10.811], [2.192, 9.46, 6.035], [12.455, 11.267, 3.977], [10.68, 6.297, 5.958], [7.267, 8.202, 6.189], [6.264, 6.736, 12.323], [6.162, 13.162, 1.357], [6.169, 1.047, 3.648], [8.276, 11.057, 7.081], [2.702, 8.229, 11.154], [8.798, 0.803, 10.725], [10.807, 11.817, 0.377], [12.816, 8.281, 1.002], [7.137, 4.828, 4.517], [5.995, 13.385, 9.157], [13.661, 14.313, 12.381], [11.591, 9.679, 12.215], [1.661, 10.754, 13.947], [14.299, 3.034, 10.609], [7.565, 1.639, 7.019], [3.853, 6.73, 7.852], [5.053, 10.422, 12.883], [14.036, 6.36, 8.85], [3.607, 7.687, 0.28], [5.168, 14.323, 12.245], [9.619, 12.963, 7.613], [4.52, 0.643, 14.307], [11.23, 2.849, 13.132], [7.029, 3.058, 13.06], [13.56, 3.77, 6.589], [8.627, 11.552, 10.959], [13.443, 7.819, 4.659], [5.306, 12.035, 5.473], [10.265, 2.701, 5.472], [2.591, 12.906, 14.245], [4.185, 6.978, 3.675], [1.015, 5.508, 1.539], [1.361, 5.619, 5.473], [10.95, 1.351, 0.243], [1.495, 12.812, 4.785], [7.451, 11.394, 2.281], [3.108, 4.196, 12.863], [9.778, 7.663, 14.201], [12.81, 0.034, 5.446], [0.091, 2.275, 14.43], [7.146, 10.178, 13.913], [10.702, 4.084, 9.319], [1.048, 7.133, 12.465], [10.092, 8.395, 9.206], [9.631, 8.71, 3.445], [8.489, 12.514, 4.054], [6.139, 9.113, 9.636], [13.612, 14.174, 2.333], [12.266, 6.237, 12.043], [5.179, 2.508, 9.821], [14.25, 11.717, 14.478], [0.626, 8.816, 3.605], [3.754, 0.533, 6.835], [7.517, 5.474, 8.617], [2.943, 11.987, 8.872], [3.499, 9.863, 8.073], [0.855, 0.268, 8.674], [13.483, 3.26, 2.947], [10.421, 5.064, 2.172], [12.189, 13.539, 10.747], [13.824, 11.874, 7.495], [2.822, 14.284, 3.433], [9.812, 14.163, 3.03], [3.388, 10.36, 2.504]]}}, "run_times": ["melt and quench on a learned NEP in LAMMPS, and an anneal on PET-MAD-S 1.6, 6 runs (98 to 102 atoms): 1,036 to 1,109 s each on 4 vCPUs (AMD EPYC).", "r²SCAN+rVV10 relaxation in VASP, 6 runs (98 to 102 atoms): 748 to 2,536 s each on 16 vCPUs (AMD EPYC, Intel Xeon).", "r²SCAN response to a field in VASP (98 atoms): 2,665 s on 16 vCPUs (Intel Xeon).", "r²SCAN+rVV10 force constants in VASP (98 atoms): 926 s on 16 vCPUs (AMD EPYC).", "r²SCAN+rVV10 elastic constants in VASP, 6 runs (98 to 102 atoms): 874 to 2,044 s each on 16 vCPUs (AMD EPYC, Intel Xeon).", "HSE06 levels in VASP, 4 runs (98 to 102 atoms): 249 to 1,678 s each on 16 vCPUs (AMD EPYC, Intel Xeon).", "r²SCAN optical spectrum in VASP, 4 runs (98 to 102 atoms): 454 to 867 s each on 16 vCPUs (AMD EPYC, Intel Xeon).", "r²SCAN response to a field in VASP, with no result, 3 runs: 125 to 236 s each on 16 vCPUs (AMD EPYC)."]}